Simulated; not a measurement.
{"formula": "Zr3Pt2In3", "space_group": "P-62m", "property": "Bader charges", "method": {"name": "r²SCAN, with Bader's analysis of the density", "program": "our DFT code", "known_error": "In our tests on over 100 crystals, our DFT code's and VASP's mean charges of an element differed by 0.01 e in the median, and by about 0.3 e at most, in perchlorates, where our DFT code's match a calculation with all the electrons."}, "notes": ["A Bader charge is not an oxidation state: in a salt it's usually smaller, and in an alloy it also counts how the atoms share the space.", "Our own script averages the atoms' charges, and gives any maximum of the density on a bond between two like atoms of a non-metal or metalloid to those atoms.", "Electrons between the atoms, as in an electride, count as an atom's unless the density has a maximum there.", "The values leave out spin–orbit coupling."], "values": {"mean_charges_e": {"Zr": 1.6, "Pt": -1.89, "In": -0.34}, "mean_basin_volumes_Å3": {"Zr": 14.7, "Pt": 24.8, "In": 23.6}}, "structure": {"cell": {"a": 7.463, "c": 3.412}, "sites": [["Zr", "3f", 0.4161, 0, 0], ["Pt", "2d", "1/3", "2/3", 0.5], ["In", "3g", 0.7669, 0, 0.5]], "relaxed_in": "r²SCAN", "starting_structure": "a calculated one from the Alexandria database"}, "ground_state": {"method": "r²SCAN", "program": "our DFT code", "energy_above_hull_meV_per_atom": 16, "magnetic_order": "none"}, "run_times": {"this_property": ["Our DFT code, r²SCAN single point with Bader charges (8 atoms, 735 k-points): 23 s on 4 vCPUs (AMD EPYC)."]}}